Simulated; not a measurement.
{"formula": "La2Ag3In4Ga", "space_group": "P-4m2", "property": "Bader charges", "method": {"name": "r²SCAN, with Bader's analysis of the density", "program": "our DFT code", "known_error": "In our tests on over 100 crystals, our DFT code's and VASP's mean charges of an element differed by 0.01 e in the median, and by about 0.3 e at most, in perchlorates, where our DFT code's match a calculation with all the electrons."}, "notes": ["Sites are numbered by element in the order of the structure's list, and are given only where an element's atoms differ by 0.05 e or more.", "A Bader charge is not an oxidation state: in a salt it's usually smaller, and in an alloy it also counts how the atoms share the space.", "Our own script averages the atoms' charges, and gives any maximum of the density on a bond between two like atoms of a non-metal or metalloid to those atoms.", "Electrons between the atoms, as in an electride, count as an atom's unless the density has a maximum there."], "structure": {"cell": {"a": 4.587, "c": 11.536}, "sites": [["La", "2g", 0, 0.5, 0.2423], ["Ag", "1a", 0, 0, 0], ["Ag", "2g", 0, 0.5, 0.6378], ["In", "1c", 0.5, 0.5, 0.5], ["In", "1d", 0, 0, 0.5], ["In", "2g", 0, 0.5, 0.8678], ["Ga", "1b", 0.5, 0.5, 0]], "relaxed_in": "r²SCAN", "starting_structure": "a calculated one from the Alexandria database"}, "values": {"mean_charges_e": {"La": 1.53, "Ag": -0.75, "In": -0.11, "Ga": -0.36}, "charges_of_unlike_sites_e": {"Ag1": -0.61, "Ag2": -0.82, "In1": -0.01, "In2": 0.0, "In3": -0.22}, "mean_basin_volumes_Å3": {"La": 25.4, "Ag": 24.2, "In": 24.3, "Ga": 21.9}}, "ground_state": {"method": "r²SCAN", "program": "our DFT code", "energy_above_hull_meV_per_atom": 27, "magnetic_order": "none"}, "run_times": {"this_property": ["Our DFT code, r²SCAN single point with Bader charges (10 atoms, 384 k-points): 45 s on 4 vCPUs (AMD EPYC)."]}}